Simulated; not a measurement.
{"formula": "K2NiO2", "space_group": "I4/mmm", "property": "altermagnetism and spin splitting", "method": {"name": "r²SCAN+U (U = 2.4 eV on Ni)", "program": "dft", "known_error": "Its classing of a given order agreed with a second analysis for all 137 antiferromagnets in our tests, so it is as sure as the calculated order and structure."}, "notes": ["In the calculated order, spins are opposed in all of the Ni–Ni pairs at 3.91 Å and in none at 5.53 Å. The real crystal's pattern can be another.", "The remaining notes are on the crystal's structure and ground state.", "In our tests on oxides, the gap in r²SCAN with a U missed measured ones by 0.5 eV on average, and was about as often too wide as too narrow.", "r²SCAN+U can choose the wrong magnetic order, or give one to a crystal that really has none."], "caution": "The crystal's structure or ground state is in some doubt; see the notes after the results.", "structure": {"cell": {"a": 3.913, "c": 12.846}, "sites": [["K", "4e", 0, 0, 0.3431], ["Ni", "2a", 0, 0, 0], ["O", "4e", 0, 0, 0.1321]], "relaxed_in": "r²SCAN+U (U = 2.4 eV on Ni)", "starting_structure": "a measured one from the Crystallography Open Database"}, "values": {"is_altermagnet": false, "largest_spin_moment_within_a_sphere_μB": 1.36}, "ground_state": {"method": "r²SCAN+U", "program": "dft", "energy_above_hull_meV_per_atom": 0, "magnetic_order": "antiferromagnetic"}, "notes_on_the_results": {"notes": ["It isn't an altermagnet, since a translation takes one spin's atoms to the other's, which makes the two spins' bands the same at every k-point. None of the orders that were searched is one.", "The remaining notes are on the crystal's structure and ground state.", "The lowest calculated mixture of competing phases rests on the fitted energy of Ni, with which that metal's compounds are usually off by 0.1 eV for each of its atoms, and seldom by over 0.3. Alloys and other metal-rich compounds of Ni are left out in r²SCAN+U, and one of them might lower the mixture."]}}